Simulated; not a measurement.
{"property": "charge levels of a point defect", "host": "anatase TiO₂", "formula": "TiO2", "space_group": "I4_1/amd", "defect": "Mg on a site of Ti", "symbol": "Mg_Ti", "method": "The defects' values and the gaps are calculated by DFT, and not measured. The main ones are the hybrid HSE06's, with r²SCAN's beside them where those were obtained. The program is the DFT code, a plane-wave PAW code, at 420 eV, with one mean-value k-point in each supercell. In every functional the cell is held at r²SCAN's lattice, and the host's sites and the distances between them are r²SCAN's. At each charge r²SCAN relaxed many starts in the small cell (sites, bonds made or broken, spins and random moves), and the best of those in the main cell. HSE06 then relaxed the best few at the charges that might be stable, with further starts where a carrier might settle on one atom. Charged cells have Kumagai and Oba's correction (Phys. Rev. B 89, 195205), by our own code, with the static permittivity. Band edges are the perfect crystal's in the same functional, a hybrid's from a coarse mesh plus r²SCAN's change to a fine one, and they aren't shifted to the measured gap. As a check of the size, r²SCAN's lowest structures were relaxed again in the large cell. There is no spin–orbit coupling, dispersion term or vibrational energy. Each run's spin is collinear and fixed. Open shells with no net spin were tried only on dangling bonds in a covalent crystal, or where some moments had turned over by themselves. Holes on separate anions were mostly tried only with parallel spins, so their net spin is undecided.", "known_error": "Against 60 measured levels of pairs, most of them in Si and none a deep one in an oxide, this method's HSE06 missed by 0.09 eV on average and by at most 0.42, so close levels or spins may be in the wrong order, and 14 of the 60 came out metastable or at or beyond a band's edge. Against 18 measured binding energies HSE06 missed by 0.21 eV on average and by at most 0.74, nearly always binding too strongly. Other functionals' values weren't checked against measurements. Levels in wide-gap oxides and nitrides are probably less sure, since they move with the share of exact exchange. The large cell moved about 95% of r²SCAN's levels and bindings by 0.09 eV or less, though it tends to move a layered host's further. Searching 61 defects again, with three times the random moves, found a lower state in HSE06 for 5 of them, by 0.2 to 0.5 eV, and at 7 of 183 stable charges.", "definitions": "Each charge has the lowest sites, shape and spin that were found for it, so a level may join states on unlike sites. Levels are thermodynamic. Stable charges, structures and unlabelled values are HSE06's. A level at or just beyond an edge is of a localised state, and may lie inside the real gap, above all where HSE06's is too narrow. Another functional's values are for the same charges, from its own valence band, and may lie outside its own gap. They're left out where no such state was obtained in it, or its lowest isn't counted. A state isn't counted if a carrier has over 30% of its weight spread on the far half of the atoms, so shallow, hydrogen-like levels are missing, and such a donor or acceptor shows as charged across the gap. Nor is one in which the host breaks down at an extreme charge, by joining its anions with more holes than the parts bring or by further atoms leaving their sites, though most that have a milder charge's shape do count, as do most pairs with v_O at +2. Such states weren't searched in full. A state's energy is its cell's less the perfect cell's, with its electrons exchanged at the valence band's top and no reservoir for its atoms. Its nearest atoms are in Å from its middle. An atom's moment is the spin in its share of the cell, which can be a neighbour's dangling bond's. A small v is a vacancy.", "notes_with_values_in_HSE06_unless_they_name_another_method": ["Some of these results are doubtful; see the notes after them."], "band_gap_eV": {"HSE06": 3.65, "r2SCAN": 2.53}, "stable_charges_in_HSE06": [2, 1, 0, -2], "charge_transition_levels": [{"transition": "(+2/+1)", "above_valence_band_eV": {"HSE06": 0.56, "r2SCAN": -0.06}, "below_conduction_band_in_HSE06_eV": 3.09}, {"transition": "(+1/0)", "above_valence_band_eV": {"HSE06": 0.79, "r2SCAN": 0.1, "r2SCAN_in_the_large_cell": 0.11}, "below_conduction_band_in_HSE06_eV": 2.86}, {"transition": "(0/-2)", "above_valence_band_eV": {"HSE06": 1.11, "r2SCAN": 0.26, "r2SCAN_in_the_large_cell": 0.27}, "below_conduction_band_in_HSE06_eV": 2.54}], "levels_of_metastable_charges_between": [{"transition": "(0/-1)", "above_valence_band_eV": {"HSE06": 1.3, "r2SCAN": 0.29, "r2SCAN_in_the_large_cell": 0.29}, "below_conduction_band_in_HSE06_eV": 2.35}, {"transition": "(-1/-2)", "above_valence_band_eV": {"HSE06": 0.93, "r2SCAN": 0.23, "r2SCAN_in_the_large_cell": 0.24}, "below_conduction_band_in_HSE06_eV": 2.72}], "states": [{"method": "HSE06", "charge": 2, "stable_for_fermi_levels_eV": [0.0, 0.56], "net_spin_μB": 2, "structure": "One Mg lies on a 6-fold site of Ti, with 6 O at 1.95 to 2.52 Å. Of the host's other atoms, these have drawn together: O–O from 2.46 to 1.47 Å. Of the host's other atoms, these have drawn apart: O–Ti from 1.93 to 2.70 Å. Its largest moments, in μB, are 0.89 on O and 0.86 on O.", "energy_eV": {"HSE06": 579.839}, "of_which_Kumagai_Oba_correction_eV": -0.021, "nearest_atoms": ["Mg 0.00 0.00 0.00", "O 0.02 1.89 -0.48", "O -1.93 -0.20 0.49", "O 1.95 -0.20 0.48", "O 0.00 -0.08 -2.03", "O 0.02 -0.12 2.21", "O 0.01 -2.42 -0.70", "O 1.96 -0.15 4.54"], "next_state_found": {"method": "HSE06", "higher_by_eV": {"HSE06": 0.58}, "net_spin_μB": 4, "structure": "One Mg lies on a 6-fold site of Ti, with 6 O at 1.97 to 2.16 Å. Its largest moments, in μB, are 0.91 on O, 0.91 on O, 0.89 on O and 0.89 on O."}}, {"method": "HSE06", "charge": 1, "stable_for_fermi_levels_eV": [0.56, 0.79], "net_spin_μB": 1, "structure": "One Mg lies on a 6-fold site of Ti, with 6 O at 1.95 to 2.53 Å. Of the host's other atoms, these have drawn together: O–O from 2.46 to 1.47 Å. Of the host's other atoms, these have drawn apart: O–Ti from 1.93 to 2.70 Å. Its largest moments, in μB, are 0.89 on O.", "energy_eV": {"HSE06": 580.394}, "of_which_Kumagai_Oba_correction_eV": -0.022, "nearest_atoms": ["Mg 0.00 0.00 0.00", "O 0.00 1.89 -0.49", "O 1.95 -0.20 0.48", "O -1.95 -0.20 0.48", "O 0.00 -0.08 -2.03", "O 0.00 -0.12 2.16", "O 0.01 -2.43 -0.71"], "next_state_found": {"method": "HSE06", "higher_by_eV": {"HSE06": 0.55}, "net_spin_μB": 3, "structure": "One Mg lies on a 6-fold site of Ti, with 6 O at 1.98 to 2.18 Å. Its largest moments, in μB, are 0.90 on O, 0.89 on O and 0.89 on O."}}, {"method": "HSE06", "charge": 0, "stable_for_fermi_levels_eV": [0.79, 1.11], "net_spin_μB": 0, "structure": "One Mg lies on a 6-fold site of Ti, with 5 O at 1.95 to 2.08 Å. Of the host's other atoms, these have drawn together: O–O from 2.46 to 1.47 Å. Of the host's other atoms, these have drawn apart: O–Ti from 1.93 to 2.68 Å.", "energy_eV": {"HSE06": 581.185}, "of_which_Kumagai_Oba_correction_eV": 0, "nearest_atoms": ["Mg 0.00 0.00 0.00", "O 0.01 1.89 -0.49", "O 1.93 -0.21 0.44", "O -1.93 -0.20 0.44", "O 0.00 -0.08 -2.04", "O 0.00 -0.15 2.07", "O 0.02 -2.44 -0.72"], "next_state_found": {"method": "HSE06", "higher_by_eV": {"HSE06": 0.12}, "net_spin_μB": 0, "structure": "One Mg lies on a 6-fold site of Ti, with 6 O at 1.98 to 2.45 Å. Of the host's other atoms, these have drawn together: O–O from 2.79 to 1.44 Å. Of the host's other atoms, these have drawn apart: Ti–O from 1.93 to 2.65 Å."}}, {"method": "HSE06", "charge": -1, "stable_for_fermi_levels_eV": null, "net_spin_μB": 1, "structure": "One Mg lies on a 6-fold site of Ti, with 6 O at 2.01 to 2.18 Å. Its largest moments, in μB, are 0.89 on O.", "energy_eV": {"HSE06": 582.481}, "of_which_Kumagai_Oba_correction_eV": 0.089}, {"method": "HSE06", "charge": -2, "stable_for_fermi_levels_eV": [1.11, 3.65], "net_spin_μB": 0, "structure": "One Mg lies on a 6-fold site of Ti, with 6 O at 2.01 to 2.11 Å.", "energy_eV": {"HSE06": 583.409}, "of_which_Kumagai_Oba_correction_eV": 0.226, "nearest_atoms": ["Mg 0.00 0.00 0.00", "O 1.96 0.00 0.47", "O 0.00 -1.96 -0.47", "O 0.00 1.96 -0.47", "O -1.96 0.00 0.47", "O 0.00 0.00 -2.10", "O 0.00 0.00 2.11"]}], "search": {"charges_tried": [-4, -3, -2, -1, 0, 1, 2, 3, 4], "r2SCAN_relaxations_in_the_small_cell": 435, "r2SCAN_relaxations_in_the_main_cell": 44, "HSE06_relaxations": 46}, "host_crystal": {"lattice": "relaxed in r²SCAN", "primitive_cell_Å": ["-3.7778 0.0000 0.0000", "0.0000 -3.7778 0.0000", "1.8889 1.8889 4.7916"], "atoms_Å": ["Ti 0.0000 -0.9445 1.1979", "Ti -1.8889 -0.9445 3.5937", "O 0.0000 -2.8334 0.7885", "O -1.8889 0.9445 4.0031", "O 0.0000 -0.9445 3.1843", "O -1.8889 -0.9445 1.6073"], "static_permittivity_in_r2SCAN_xx_yy_zz": [57.0, 57.0, 27.0], "supercells": {"small": {"atoms": 72, "nearest_image_Å": 9.6}, "main": {"atoms": 162, "nearest_image_Å": 12.8, "matrix": [[2, -1, 2], [1, -2, -2], [4, 1, 1]], "k_point": [0.23, -0.23, -0.208]}, "large": {"atoms": 324, "nearest_image_Å": 16.5}}}, "notes_on_the_results": {"notes_with_values_in_HSE06_unless_they_name_another_method": ["Mg_Ti(+2) has more bonds between the host's anions than at -2, so its further holes may be held by the rearranged host as much as by the defect.", "Mg_Ti(+1) has more bonds between the host's anions than at -2, so its further holes may be held by the rearranged host as much as by the defect.", "Mg_Ti(+1) has a state in which atoms of the host have joined or left their sites to take the further holes, which isn't counted. It would lie under the less positive charges for a Fermi level below 1.26 eV. The state that is given lies 0.76 eV above it.", "Mg_Ti(+2) has a state in which atoms of the host have joined or left their sites to take the further holes, which isn't counted. It would lie under the less positive charges for a Fermi level below 1.14 eV. The state that is given lies 1.00 eV above it.", "Mg_Ti(+3) has a state in which atoms of the host have joined or left their sites to take the further holes, which isn't counted. It would lie under the less positive charges for a Fermi level below 1.11 eV.", "Mg_Ti(+4) has a state in which atoms of the host have joined or left their sites to take the further holes, which isn't counted. It would lie under the less positive charges for a Fermi level below 0.94 eV.", "In HSE06 the host traps a hole by itself, 0.51 eV from the band's edge, so a further one that a defect holds no more than 0.05 eV deeper isn't counted."]}, "run_times": ["search of many r²SCAN relaxations, four at a time, in the small cell, 9 runs (72 atoms): 225 to 2,304 s each on 16 vCPUs (AMD EPYC).", "r²SCAN relaxation, in the main cell, 45 runs: 55 to 596 s each on 8 vCPUs (AMD EPYC).", "HSE06 band edges, in the primitive cell (6 atoms): 9 s on 32 vCPUs (AMD EPYC).", "r²SCAN band edges, in the primitive cell, 2 runs (6 atoms): 6 to 23 s each on 32 vCPUs (AMD EPYC).", "HSE06 relaxation, in the main cell, 47 runs: 6 to 31 s each on one H100.", "r²SCAN relaxation, in the large cell, 7 runs: 5 to 23 s each on one H100."]}